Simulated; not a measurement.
{"formula": "K3CoH6", "space_group": "Pnma", "property": "band gap", "method": {"name": "HSE06, without phonons or spin–orbit coupling, but for the values that name the coupling", "program": "dft", "known_error": "In our tests on eight compounds of Cr, Fe, Co or Ni without moments, HSE06's gap was always wider than the measured one, by 0.5 to 2.3 eV, about as much as it lay above plain r²SCAN's."}, "notes": ["If this gap lies between the filled and the empty d levels of Co, HSE06 may overstate it, since in pyrite it sets such levels over 1 eV farther apart than GW does (Zhang and Jiang, 2021, Front. Chem. 9, 747972).", "Coordinates of k are in the reciprocal axes of the conventional cell."], "structure": {"cell": {"a": 10.052, "b": 5.664, "c": 10.552}, "sites": [["K", "4c", 0.0505, 0.25, 0.1244], ["K", "4c", 0.2104, 0.25, 0.7504], ["K", "4c", 0.395, 0.25, 0.0375], ["Co", "4c", 0.2217, 0.25, 0.4005], ["H", "4c", 0.1407, 0.25, 0.5236], ["H", "4c", 0.3004, 0.25, 0.2721], ["H", "8d", 0.1243, 0.06, 0.3477], ["H", "8d", 0.1851, 0.5515, 0.9561]], "relaxed_in": "r²SCAN", "starting_structure": "a guess, made by putting other elements into another crystal's structure, and relaxing or resizing it with learned potentials"}, "values": {"band_gap_eV": 4.27, "gap_type": "direct", "valence_top_at": "Γ", "conduction_bottom_at": "Γ", "least_direct_gap_eV": 4.27, "band_gap_with_spin_orbit_eV": 4.23}, "ground_state": {"method": "r²SCAN", "program": "dft", "energy_above_hull_meV_per_atom": 0, "band_gap_eV": 2.46, "magnetic_order": "none"}, "notes_on_the_results": {"notes": ["The valence bands are as high at the zone-boundary point k = (0.5, 0, 0), to within 0.01 eV.", "The gap with spin–orbit coupling is HSE06's, less the 0.04 eV that the coupling takes from the gap in r²SCAN on this structure."]}, "run_times": {"this_property": ["HSE06 single point with band energies (40 atoms, 16 k-points, bands at 3 k-points): 25 s on 32 vCPUs (Intel Xeon).", "r²SCAN+SOC single point with band energies (40 atoms, 16 k-points, with a search for the band edges over many further k-points): 34 s on 16 vCPUs (Intel Xeon).", "Together these used 22 vCPU-minutes.", "Of these, the runs added for a study of the band edges with spin–orbit coupling (methods run: r²SCAN+SOC) used 9.1 vCPU-minutes.", "A calculation may also rest on runs that weren't added for it."]}}